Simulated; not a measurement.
{"formula": "NbSbO5", "space_group": "C2/c", "property": "lattice thermal conductivity", "of": {"temperature_K": 300}, "method": {"name": "the phonons' Boltzmann equation with three-phonon, four-phonon and isotope scattering, and wave-like tunnelling between branches, on forces from r²SCAN", "program": "The DFT code, phono3py 4.13 and FourPhonon 1.3, with our own scripts for the force constants", "known_error": "In our tests near 300 K, some in PBEsol, crystals that were too anharmonic for this method or had imaginary modes came out at 0.3 to 4 times the measured value."}, "notes": ["The crystal is taken as perfectly ordered, and any mixing of its elements on one kind of site, as in a solid solution, would usually lower the conductivity, and greatly if their masses differ widely.", "An element's sites are numbered in the order in which the structure lists them.", "Wavevectors q are in the reciprocal axes of the conventional cell.", "The values leave out spin–orbit coupling.", "The remaining notes are on the crystal's structure and ground state.", "The gap in r²SCAN is typically 20 to 30% too narrow, by our tests."], "caution": "Some of these results are doubtful; see the notes after them.", "values": {"conductivity_W_per_m_K": null}, "structure": {"cell": {"a": 8.438, "b": 6.194, "c": 7.24, "beta": 115.18}, "sites": [["Nb", "4e", 0, 0.4706, 0.25], ["Sb", "4a", 0, 0, 0], ["O", "4e", 0, 0.1238, 0.25], ["O", "8f", 0.0139, 0.3111, 0.9551], ["O", "8f", 0.2472, 0.4673, 0.3657]], "relaxed_in": "r²SCAN", "starting_structure": "a calculated one from the Alexandria database"}, "ground_state": {"method": "r²SCAN", "program": "dft", "energy_above_hull_meV_per_atom": 23, "magnetic_order": "none"}, "notes_on_the_results": {"notes": ["The conductivity isn't settled, since at 300 K the calculated widths of its phonons are on average 10.9% of their frequencies, and we trust this perturbation theory only up to 8%. The fitted force constants give no imaginary phonon.", "The solution itself came to 3.19 W/(m K), as a mean over directions. That and the figures below may be far off, and count as no values. In our tests, crystals that were too anharmonic mostly came out at 0.4 to 0.9 times their measured conductivities, but CuI at 4 times. The force constants were fitted to the forces in 100 randomly displaced supercells, with Born charges found by perturbation theory with r²SCAN.", "By direction, the solution came to 4.61 W/(m K) along a, 2.53 along b and 1.79 along c, and its principal values are 1.79, 2.53 and 5.26. The lowest lies 1° from c.", "The heat capacity is 2.48 MJ/(m³ K). In displacements as large as classical thermal motion's, the cubic forces are 13% of the harmonic ones. The strongest bonds set that figure, which says little of a loosely held atom. Over all the modes, most of which carry little heat, the phonons' widths are on average 10.9% of their frequencies. Four-phonon collisions make 24% of the scattering of those that carry the heat.", "Half of the heat is carried by phonons below 140 cm⁻¹, and nine tenths below 427, in a spectrum that reaches 981. Half is carried by free paths of over 3.0 nm, in modes that hold 2.2% of the heat capacity. Half is carried by phonons that are faster than 3.6 km/s, and half by those that live longer than 0.72 ps. These medians follow whichever modes still carry the heat, so more scattering can raise them. Those figures are of the mean over directions. In the worst one, half of the heat is carried by modes that hold 6.2% of the heat capacity, and the carriers' velocities have a median component that way of 1.8 km/s, and their lifetimes a median of 0.43 ps. In the best, those are 1.1%, 4.6 km/s and 0.86 ps.", "By frequency, in steps of 100 cm⁻¹ from zero, the shares of the heat are 38, 28, 12, 10, 2, 2 and 2%, with 5% above 700. By branch, counted from the lowest at each wavevector, the first 6 carry 2, 27, 15, 3, 4 and 3%, and the other 36 together 46%.", "These are the 8 modes with the largest shares of the heat on this mesh of 630 wavevectors, each with its number of equivalent wavevectors, its frequency, speed and lifetime, and their joint share: branch 2 at q = (0, 1/9, 1/7), ×4, 44 cm⁻¹, 7.6 km/s, 7.8 ps, 4.7%; branch 2 at q = (0, 1/9, 0), ×2, 21 cm⁻¹, 3.5 km/s, 68 ps, 4.2%; branch 2 at q = (1/5, 1/9, 0), ×4, 58 cm⁻¹, 7.0 km/s, 4.8 ps, 2.8%; branch 2 at q = (0, 0, 1/7), ×2, 38 cm⁻¹, 8.1 km/s, 6.2 ps, 2.6%; branch 2 at q = (1/5, 0, 0), ×2, 29 cm⁻¹, 3.1 km/s, 26 ps, 1.8%; branch 3 at q = (1/5, 0, 0), ×2, 94 cm⁻¹, 9.8 km/s, 2.2 ps, 1.5%; branch 3 at q = (1/5, 1/9, 0), ×4, 97 cm⁻¹, 9.0 km/s, 1.5 ps, 1.4%; branch 2 at q = (1/5, 0, −2/7), ×2, 48 cm⁻¹, 6.7 km/s, 5.9 ps, 1.3%. The modes nearest Γ also stand for the longer waves that the mesh misses, so their shares, and those of the lowest frequencies, depend on the mesh. The four-phonon rates are sampled at random, so the lifetime and share of a mode that is scattered mostly that way can be far off.", "It would be 39% higher without four-phonon scattering, the same with one isotope of each element, and the same by relaxation times, which treat every collision as resisting the flow. Tunnelling between modes gives 32% of it, or 1.0 W/(m K), which is left out of the shares of the heat above. Our own correction for the longest sound waves, which phono3py's mesh samples poorly, gives 6% of the conductivity. In grains of 100 nm, whose walls scatter every phonon, it is 2.92 W/(m K), or 92% as much. That includes 1.0 W/(m K) of tunnelling, which was calculated again with the walls' scattering added to the modes' widths. Of the heat in those grains, tunnelling aside, half is carried below 158 cm⁻¹ and nine tenths below 503, and the lowest three branches carry 38%. With tunnelling, the conductivity within such a grain is 4.25 W/(m K) along a, 2.20 along b and 1.76 along c. Tunnelling isn't calculated again for the mean values without four-phonon scattering and with one isotope of each element, but is held at 1.0 W/(m K).", "By the fitted force constants, the lowest optical mode at Γ is 96 cm⁻¹, with 99% of its kinetic energy on O (50% on O3 and 41% on O2); and the lowest mode of the waves that double the cell, at q = (1, 0, 1/2), is 42 cm⁻¹, with 63% of its kinetic energy on Nb, 25% on O (20% on O2) and 12% on Sb. A mode can be low because its atoms are heavy, so these shares needn't show which atom is held most loosely.", "At 300 K its phonons are strongly damped. Heat then also shifts their frequencies, which is left out, and can change the value by a third or more.", "A separate calculation of its harmonic spectrum, by frozen waves, found no imaginary mode at its own wavevectors.", "The remaining notes are on the crystal's structure and ground state.", "The crystal lies 23 meV per atom above another structure of this formula, one from our own calculations in space group P-1."]}, "run_times": {"this_property": ["Drawing of randomly displaced supercells: 2 s on 4 vCPUs (AMD EPYC).", "r²SCAN single point, 92 runs: from 7 s (42 atoms, 2×2×2 k-mesh) to 74 s (70 atoms, 2×2×2 k-mesh) on 4 vCPUs, summing to 41 min.", "r²SCAN single point, 12 runs: from 6 s (56 atoms, 2×2×2 k-mesh) to 14 s (70 atoms, 2×2×2 k-mesh) on 16 vCPUs, summing to 1.8 min.", "r²SCAN DFPT permittivity and Born charges with their ground state (14 atoms, 60 k-points, further k-points of its own for the field's response): 42 s on 4 vCPUs (Intel Xeon Platinum 8488C).", "phono3py and FourPhonon, phonon Boltzmann transport with three-phonon scattering and randomly sampled four-phonon processes, after a fit of force constants to given forces (14 atoms, 630 three-phonon q-points): 7.1 min on 16 vCPUs (AMD EPYC).", "Together these used 5.1 vCPU-hours."]}}